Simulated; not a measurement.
{"material": "amorphous Ge₂₃Te₆₀Se₁₇", "family": "selector and phase-change alloys", "design": {"base": "Te", "second": "Ge", "second_percent": 23, "third": "Se", "third_percent": 17, "fourth": null, "fourth_percent": 0}, "nominal_atomic_percent": {"Ge": 23.0, "Se": 17.0, "Te": 60.0}, "method": "One cell of this glass, which learned potentials quenched from the melt and DFT then relaxed. One cell's values scatter about the glass's. The melts were cooled under a load, which was chosen to bring six trial glasses near their measured densities. So fast a quench leaves more disorder than a real glass has, and the composition may really crystallise or unmix. VASP then calculated the cells in r²SCAN+rVV10 at one k-point, without spin. A cell counts as relaxed if no force is over 0.15 eV/Å. A learned potential proposes how the ions follow a strain or a field, and directions in which it slides are pinned. That can leave one cell's modulus a fifth too high. The moduli are Voigt's averages, an upper bound. Neighbours are counted within 0.4 Å of the sum of their covalent radii but not across four-membered rings, and their means are over the atoms. The mean bond length averages each kind of bond's median. The formation energy is from the elements' crystals and molecules, whose runs had their own cutoff and k-meshes, with no correction. The electrons' responses are plain r²SCAN's. The spectrum is of independent electrons on a finer mesh, with the empty bands raised by HSE06's shift. Tauc's line is fitted where α is 100,000 to 400,000 per cm. The index is at 1550 nm, from that spectrum alone. The index leaves out the defects' absorption, below the Tauc gap or under 0.25 eV in r²SCAN. A nearly gapless cell's index can be a fifth from the others'.", "check_against_measurements": {"summary": "Against measurements on chalcogenide films and glasses, this method's mean error, and its root-mean-square error in a change, were: density 3% low and 4% (32 cases, and 1 with no value); Young's modulus 14% low and 20% (32 cases); index 7% high and 11% (18 cases); dielectric constant κ 4% high and 24% (8 cases, and 2 with no value); Tauc gap 22% low and 29% (27 cases). Over amorphous materials of all sorts, they were 1% high and 2% for 50 bond lengths, and 1% high and 13% for 53 coordination numbers. Between like materials the Tauc gap did no better than predicting no change. There were too few cases to judge dielectric constant κ. No formation energy or thermal conductivity was compared.", "properties": {"density": {"bar": "met", "least_change_taken_as_resolved": "10%"}, "Young's modulus": {"bar": "missed, with an error in a change of 20%, against a bar of 13% and 44% for predicting no change", "least_change_taken_as_resolved": "22%"}, "refractive index": {"bar": "missed, with an error in a change of 11%, against a bar of 3.5% and 22% for predicting no change", "least_change_taken_as_resolved": "13%"}, "mean bond length": {"bar": "missed, with an error in a change of 2.7% among films, against a bar of 2% and 22% for predicting no change", "least_change_taken_as_resolved": "4%"}, "mean coordination number": {"bar": "missed, with an error in a change of 13% (15% among films), against a bar of 10% and 69% for predicting no change", "least_change_taken_as_resolved": "17%"}}, "failed": {"Tauc gap, between like materials": "an error in a change of 29%, against a bar of 9% and 24% for predicting no change"}}, "atoms_in_the_cell": {"Ge": 23, "Se": 17, "Te": 60}, "density_g_per_cm3": 5.188, "youngs_modulus_gpa": 20.07, "mean_coordination": 2.54, "mean_bond_length_angstrom": 2.634, "formation_energy_ev_per_atom": 0.012, "bulk_modulus_gpa": 15.137, "shear_modulus_gpa": 7.846, "failures": [], "structure_from_the_learned_potential": {"cubic_cell_side_angstrom": 14.999, "positions_angstrom": {"Ge": [[8.023, 12.091, 4.455], [2.569, 3.369, 0.768], [11.571, 10.109, 4.379], [12.468, 3.315, 6.637], [12.37, 7.931, 11.277], [3.27, 8.475, 6.336], [1.101, 6.325, 1.516], [7.421, 7.511, 0.245], [4.929, 9.282, 9.47], [6.281, 4.029, 4.088], [3.158, 10.778, 12.06], [10.094, 8.759, 8.485], [8.886, 4.67, 5.757], [2.977, 2.139, 3.29], [10.973, 2.859, 0.082], [9.191, 10.533, 1.209], [3.402, 14.464, 14.182], [14.816, 7.856, 13.641], [1.807, 12.042, 5.922], [14.143, 2.284, 1.688], [0.581, 13.494, 13.098], [0.477, 8.252, 4.388], [10.297, 4.632, 9.428]], "Se": [[10.34, 8.947, 2.507], [14.772, 7.859, 11.24], [2.264, 14.925, 12.133], [3.266, 8.64, 11.026], [12.437, 3.997, 1.557], [8.824, 3.863, 0.143], [6.059, 8.274, 2.068], [5.975, 4.263, 1.741], [2.197, 6.771, 5.1], [14.138, 7.229, 2.783], [11.538, 2.726, 8.783], [4.709, 12.3, 10.889], [0.66, 2.108, 14.899], [8.68, 8.193, 10.307], [8.309, 9.469, 14.254], [7.215, 6.094, 4.829], [7.256, 11.468, 2.264]], "Te": [[4.294, 10.605, 14.393], [5.069, 7.317, 7.807], [1.349, 9.85, 7.681], [11.346, 5.429, 5.454], [0.907, 2.802, 11.118], [9.26, 0.112, 10.819], [13.119, 14.832, 1.513], [11.743, 10.483, 11.474], [4.17, 11.566, 8.378], [11.176, 6.817, 13.324], [14.789, 0.35, 4.934], [9.276, 8.498, 6.046], [9.588, 4.347, 11.909], [14.13, 12.618, 5.622], [5.727, 0.656, 2.239], [5.669, 6.17, 13.766], [10.515, 12.627, 4.447], [4.427, 6.3, 1.79], [13.71, 11.491, 3.071], [7.339, 10.434, 6.397], [1.732, 8.667, 0.132], [4.551, 1.741, 14.795], [11.726, 2.528, 12.614], [11.472, 10.92, 8.741], [14.971, 4.098, 6.963], [8.399, 2.503, 4.369], [3.097, 0.984, 7.554], [5.586, 12.993, 13.779], [7.902, 13.543, 9.069], [7.072, 10.153, 10.719], [4.059, 3.518, 5.317], [10.908, 12.125, 14.973], [13.159, 14.518, 12.991], [8.034, 4.597, 8.209], [6.589, 5.867, 11.053], [2.242, 4.773, 12.937], [4.462, 4.065, 10.64], [1.478, 13.338, 0.556], [11.89, 6.819, 8.862], [14.007, 8.872, 6.425], [1.534, 13.973, 8.611], [12.625, 8.92, 14.556], [4.256, 13.34, 2.534], [14.982, 4.966, 9.558], [0.4, 3.187, 3.789], [7.162, 1.097, 12.416], [2.855, 14.813, 4.826], [9.248, 14.257, 14.732], [6.431, 14.091, 5.209], [0.606, 11.242, 11.807], [1.729, 10.529, 3.536], [10.508, 0.799, 1.745], [5.39, 1.467, 10.3], [8.156, 0.391, 6.939], [9.457, 6.13, 1.326], [11.998, 1.136, 5.332], [4.353, 10.155, 4.676], [14.453, 0.876, 8.972], [14.732, 5.316, 14.261], [12.824, 14.066, 10.262]]}}, "structure_relaxed_by_dft": {"cubic_cell_side_angstrom": 15.059, "positions_angstrom": {"Ge": [[8.282, 11.803, 4.314], [2.657, 3.371, 0.901], [11.85, 9.817, 4.204], [12.424, 3.201, 7.033], [12.412, 8.417, 11.269], [3.404, 8.43, 6.329], [1.096, 6.225, 1.532], [7.531, 7.649, 0.057], [4.968, 9.54, 9.533], [6.194, 4.087, 4.028], [3.249, 10.889, 12.293], [10.228, 8.924, 8.356], [8.742, 4.415, 5.933], [2.661, 2.325, 3.384], [10.845, 2.921, 0.033], [9.487, 10.514, 0.904], [3.505, 14.725, 14.338], [14.836, 7.917, 13.722], [2.013, 11.983, 5.653], [14.08, 2.327, 1.806], [0.715, 13.732, 13.294], [0.513, 8.222, 4.408], [10.04, 4.821, 9.283]], "Se": [[10.25, 8.839, 2.363], [14.818, 8.197, 11.36], [2.362, 0.13, 12.299], [3.371, 8.81, 11.141], [12.342, 3.983, 1.567], [8.658, 3.784, 0.342], [6.373, 8.443, 2.016], [5.789, 4.506, 1.715], [2.189, 6.721, 5.208], [14.219, 7.16, 2.813], [11.554, 2.877, 9.203], [4.9, 12.448, 11.447], [0.614, 2.155, 0.074], [8.661, 8.289, 10.022], [8.407, 9.588, 14.048], [7.238, 6.016, 4.972], [7.746, 11.721, 1.977]], "Te": [[4.222, 10.583, 14.702], [5.127, 7.422, 8.011], [1.621, 10.038, 7.618], [11.22, 5.238, 5.809], [0.994, 2.893, 11.239], [8.941, 14.746, 10.905], [12.991, 14.955, 1.944], [11.444, 10.919, 11.299], [4.133, 11.618, 8.226], [11.24, 7.059, 13.19], [14.705, 0.27, 5.066], [9.549, 8.343, 5.913], [9.379, 4.414, 11.895], [14.303, 12.549, 5.553], [6.174, 0.192, 2.77], [5.603, 6.487, 13.77], [10.74, 12.241, 4.848], [4.514, 6.72, 1.841], [13.908, 11.476, 2.986], [7.335, 9.995, 5.973], [1.781, 8.581, 0.133], [4.774, 1.747, 0.111], [11.581, 2.733, 12.63], [11.126, 11.335, 8.568], [14.89, 4.215, 7.176], [8.297, 2.482, 4.158], [3.301, 0.498, 7.274], [5.541, 12.97, 14.081], [7.188, 14.005, 8.932], [7.187, 10.29, 10.688], [4.038, 3.531, 5.332], [11.343, 11.988, 14.782], [13.4, 14.766, 13.085], [7.725, 3.539, 8.192], [6.573, 6.03, 11.13], [2.186, 4.894, 13.038], [4.444, 4.192, 10.839], [1.697, 13.544, 0.708], [12.121, 7.23, 8.973], [14.165, 8.927, 6.422], [1.561, 14.012, 8.709], [12.684, 8.803, 14.868], [4.556, 13.097, 2.07], [15.041, 5.091, 9.749], [0.195, 3.283, 3.941], [6.972, 0.861, 12.602], [2.708, 14.892, 4.577], [9.664, 14.135, 14.227], [6.653, 13.717, 5.11], [0.722, 11.48, 12.004], [1.797, 10.421, 3.399], [10.37, 0.652, 1.432], [5.525, 1.701, 10.357], [7.693, 0.877, 6.846], [9.449, 6.133, 1.153], [11.964, 0.996, 5.722], [4.474, 9.848, 4.433], [14.639, 0.971, 9.13], [14.731, 5.351, 14.321], [13.038, 14.147, 10.442]]}}, "run_times": ["melt and quench on a learned NEP in LAMMPS, and an anneal on PET-MAD-S 1.6, 6 runs (100 atoms): 1,023 to 1,561 s each on 4 vCPUs (AMD EPYC).", "r²SCAN+rVV10 relaxation in VASP, 6 runs (100 atoms): 924 to 3,063 s each on 16 vCPUs (AMD EPYC, Intel Xeon).", "r²SCAN response to a field in VASP, 2 runs (100 atoms): 3,524 to 11,043 s each on 16 vCPUs (AMD EPYC).", "r²SCAN+rVV10 force constants in VASP, 2 runs (100 atoms): 782 to 824 s each on 16 vCPUs (AMD EPYC).", "r²SCAN+rVV10 elastic constants in VASP, 6 runs (100 atoms): 967 to 1,757 s each on 16 vCPUs (AMD EPYC, Intel Xeon).", "HSE06 levels in VASP, 4 runs (100 atoms): 238 to 324 s each on 16 vCPUs (AMD EPYC).", "r²SCAN optical spectrum in VASP, 4 runs (100 atoms): 603 to 1,152 s each on 16 vCPUs (AMD EPYC).", "r²SCAN response to a field in VASP, with no result, 2 runs: 134 to 8,214 s each on 16 vCPUs (AMD EPYC)."]}